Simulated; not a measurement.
{"formula": "Sc3Zn5", "space_group": "I4/mmm", "property": "orbital make-up of the electronic states", "method": {"name": "r²SCAN, with Löwdin's projections of the states", "program": "our DFT code", "known_error": "In our tests on 61 crystals, our DFT code and VASP agreed within 0.05 eV on a centre and 1 point on a share nine times in ten, but another choice of orbitals often changes a share by 10 to 60% of itself, and typically moves a centre by 0.1 eV, or by 0.3 for an early metal's d and 0.7 for a metal's p."}, "notes": ["Our DFT code projects the states on free atoms' orbitals, made orthogonal by Löwdin's method, and our own script averages over energy, so counts and shares are approximate.", "A shell's centre is the mean energy of the middle 80% of its filled states, over all its element's atoms, and its marks are the means around their 10% and 90% points. Its count includes its share of the bonds, so a formally empty shell has one too.", "In our tests against measurement (in arXiv:1505.05245 and arXiv:2007.11150), r²SCAN put the d states of Zn and Cd 1.6 to 3.2 eV too high.", "Energies are from the Fermi level, and states are counted down to −17 eV. A shell may have gaps between its marks, so its centre is a mean and needn't be a level. Weight in a distant band can pull a mark far out, and the centre too.", "Densities of states are of both spins, and are converged to about 5%, except beside narrow peaks and in dips. Those at the Fermi level are averaged over about 0.1 eV, so beside a steep edge they take in its tail.", "The rest of the states lies in shells that aren't named, such as most elements' outer s, or in no orbital, as between the atoms. Most metals' empty p shells aren't projected on, so their neighbours' counts and shares take in part of that weight.", "The d shell of Sc is wide enough to take in part of the neighbours' states, so its weight in the filled states and at the Fermi level can be too high."], "structure": {"cell": {"a": 4.517, "c": 13.344}, "sites": [["Sc", "2a", 0, 0, 0], ["Sc", "4e", 0, 0, 0.2624], ["Zn", "2b", 0, 0, 0.5], ["Zn", "8g", 0, 0.5, 0.1164]], "relaxed_in": "r²SCAN", "starting_structure": "a calculated one from the Alexandria database"}, "values": {"filled_shells": {"Sc 3d": {"electrons_per_atom": 2.3, "centre_eV": -1.69, "lower_mark_eV": -5.1, "upper_mark_eV": -0.4}, "Zn 3d": {"electrons_per_atom": 9.9, "centre_eV": -7.45, "lower_mark_eV": -7.8, "upper_mark_eV": -7.1}}, "states_at_the_fermi_level_per_eV_per_atom": 0.25, "mean_states_per_eV_per_atom_in_ranges_from_the_fermi_level": {"−1.5 to 0 eV": 0.55, "−0.3 to 0 eV": 0.33, "0 to 0.3 eV": 0.46, "0 to 1.5 eV": 0.5}, "shares_at_the_fermi_level_percent": {"Sc 3d": 67, "Zn 3d": 1, "the rest": 31}, "states_at_the_fermi_level_per_eV_per_atom_of_its_element": {"Sc 3d": 0.45, "Zn 3d": 0.006}}, "ground_state": {"method": "r²SCAN", "program": "our DFT code", "energy_above_hull_meV_per_atom": 46, "magnetic_order": "none"}, "notes_on_the_results": {"notes": ["Within 1.5 eV of the Fermi level the density of states, per eV and atom and averaged over about 0.1 eV, is highest (0.66) at −0.50 eV. It stays above half of that from −1.83 to −0.18 eV, which reaches beyond those 1.5 eV. Within 1.5 eV of the Fermi level it is lowest (0.24) at −0.05 eV."]}, "run_times": {"this_property": ["Our DFT code, r²SCAN single point with density of states (8 atoms, 8×8×8 k-mesh, 15×15×15 k-mesh for the density of states): 9 s on 16 vCPUs (AMD EPYC)."]}}